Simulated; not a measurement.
{"series": "The intrinsic stacking fault on (1 1 1) in zinc-blende InP(1−x)As(x)", "what_changes": "the composition", "about": "These values are gathered from the members' own records, and the series may have further members that aren't given here. A pair of members is compared in the methods that have both. The methods disagree on it if two put it in opposite orders, each by more than any stated margin, and it's otherwise too close to tell if one is within that margin. Signs are counted likewise. A percentage is null where the mean size is within the margin. Agreement between methods doesn't show that they're right.", "quantities": [{"quantity": "the fault's energy, in mJ/m²", "methods_and_checks": ["r²SCAN relaxed a member in the DFT code, with plane waves and PAW, and any other functional is a single point on that structure, scaled to its own volume but for HSE06 and TASK. The changes from the pure host missed their check against six measured alloys, of Cu, Ag, Ni and Ge. All fell, as measured, but five fell too far, and the median error was 91% (19 mJ/m²). In Cu that can take the energy below zero, where the measured ones stay positive. The one semiconductor was GeSi, whose measured change is within its own error. Real alloys needn't be random."], "members": [{"member": "x = 0", "r2SCAN": 19.2, "HSE06": 16.4, "PBEsol": 18.6}, {"member": "x = 0.25", "note": "Its 3 quasirandom cells span 0.1 mJ/m².", "r2SCAN": 21.3, "HSE06": 18.5, "PBEsol": 21.1}, {"member": "x = 0.5", "note": "Its 3 quasirandom cells span 0.1 mJ/m².", "r2SCAN": 23.4, "HSE06": 20.6, "PBEsol": 23.6}, {"member": "x = 0.75", "note": "Its 3 quasirandom cells span 0.1 mJ/m².", "r2SCAN": 26.1, "HSE06": 23.3, "PBEsol": 26.8}], "agreement": {"margin": 3.0, "all methods": {"on_each_member's_sign": {"agree": 4, "disagree": 0}, "on_each_pair's_order": {"agree": 3, "disagree": 0, "too_close_to_tell": 3}}, "HSE06 against r2SCAN": {"on_each_member's_sign": {"agree": 4, "disagree": 0}, "on_each_pair's_order": {"agree": 3, "disagree": 0, "too_close_to_tell": 3}, "mean_difference": -2.8, "mean_absolute_difference_as_percent_of_the_mean_size": 12.4, "mean_absolute_difference_in_changes_between_members_as_percent_of_their_mean_size": 0.0}, "PBEsol against r2SCAN": {"on_each_member's_sign": {"agree": 4, "disagree": 0}, "on_each_pair's_order": {"agree": 3, "disagree": 0, "too_close_to_tell": 3}, "mean_difference": 0.025, "mean_absolute_difference_as_percent_of_the_mean_size": 1.9, "mean_absolute_difference_in_changes_between_members_as_percent_of_their_mean_size": 18.9}}}]}